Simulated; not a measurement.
{"formula": "Y3BiTe", "space_group": "Pnma", "property": "Bader charges", "method": {"name": "r²SCAN+rVV10, with Bader's analysis of the density", "program": "our DFT code", "known_error": "In our tests on over 100 crystals, our DFT code's and VASP's mean charges of an element differed by 0.01 e in the median, and by about 0.3 e at most, in perchlorates, where our DFT code's match a calculation with all the electrons."}, "notes": ["Sites are numbered by element in the order of the structure's list, and are given only where an element's atoms differ by 0.05 e or more.", "A Bader charge is not an oxidation state: in a salt it's usually smaller, and in an alloy it also counts how the atoms share the space.", "Our own script averages the atoms' charges, and gives any maximum of the density on a bond between two like atoms of a non-metal or metalloid to those atoms.", "Electrons between the atoms, as in an electride, count as an atom's unless the density has a maximum there.", "The values leave out spin–orbit coupling.", "The remaining notes are on the crystal's structure and ground state.", "r²SCAN+rVV10 can give a metal moments that are too large, or that the real one lacks, and can choose the wrong order."], "caution": "The crystal's structure or ground state is in some doubt; see the notes after the results.", "values": {"mean_charges_e": {"Y": 1.26, "Bi": -1.96, "Te": -1.81}, "charges_of_unlike_sites_e": {"Y1": 1.32, "Y2": 1.08, "Y3": 1.37}, "mean_basin_volumes_Å3": {"Y": 21.0, "Bi": 43.0, "Te": 42.0}}, "structure": {"cell": {"a": 8.213, "b": 4.367, "c": 16.493}, "sites": [["Y", "4c", 0.0054, 0.25, 0.1004], ["Y", "4c", 0.1417, 0.25, 0.567], ["Y", "4c", 0.3424, 0.25, 0.7709], ["Bi", "4c", 0.3848, 0.25, 0.2049], ["Te", "4c", 0.2532, 0.25, 0.9491]], "relaxed_in": "r²SCAN+rVV10", "starting_structure": "a calculated one from the Alexandria database"}, "ground_state": {"method": "r²SCAN+rVV10", "program": "our DFT code", "energy_above_hull_meV_per_atom": 36, "magnetic_order": "ferromagnetic", "kind_of_order_is_decided_in_this_method": false}, "notes_on_the_results": {"notes": ["The remaining notes are on the crystal's structure and ground state.", "The magnetic order is undecided, since a rougher run with opposed spins, which are slight within the atomic spheres, ended near or below parallel spins and wasn't followed up.", "The moments vanish in a run with spin–orbit coupling, so the magnetic order that is given may exist only without it."]}, "run_times": {"this_property": ["Our DFT code, r²SCAN+rVV10 single point with Bader charges (20 atoms, 144 k-points, spin-polarised): 3.6 min on 16 vCPUs (Intel Xeon)."]}}